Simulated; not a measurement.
{"formula": "Hg2InAlCl4", "space_group": "Cm", "property": "spin–orbit splittings at the band edges", "method": {"name": "r²SCAN with spin–orbit coupling", "program": "dft", "known_error": "In our tests on 11 semiconductors with no atom heavier than tellurium, r²SCAN's split-off energies were typically 5% under the measured ones (in Carrier and Wei, arXiv:cond-mat/0403409), while its gaps are usually too narrow, and its spin splittings have had only one test against measurement (Sakano et al., arXiv:1205.3005)."}, "notes": ["The bands, and so the gap, were made self-consistent with spin–orbit coupling, with no atom moved.", "Coordinates of k are in the reciprocal axes of the conventional cell.", "The remaining notes are on the crystal's structure and ground state.", "With spin–orbit coupling a gap in r²SCAN+rVV10 is usually too narrow, so it needn't be nearer the real one than the gap without."], "caution": "The crystal's structure or ground state is in some doubt; see the notes after the results.", "structure": {"cell": {"a": 5.962, "b": 12.504, "c": 6.323, "beta": 97.09}, "sites": [["Hg", "4b", 0, 0.2267, 0], ["In", "2a", 0.0304, 0, 0.1781], ["Al", "2a", 0.5447, 0, 0.6496], ["Cl", "2a", 0.4909, 0, 0.9831], ["Cl", "2a", 0.906, 0, 0.6501], ["Cl", "4b", 0.4038, 0.1412, 0.4962]], "relaxed_in": "r²SCAN+rVV10", "starting_structure": "a calculated one from the Alexandria database"}, "values": {"r²SCAN_gap_without_the_coupling_eV": 0.99, "r²SCAN_gap_with_the_coupling_eV": 0.79, "valence_top_at": "near k = (0, 1, 0.47)", "conduction_bottom_at": "near k = (0.13, 0.63, 0.48)", "valence_spin_splitting_meV": 4, "valence_spin_splitting_coefficient_α_eV_Å": 0.42, "conduction_spin_splitting_meV": 160}, "ground_state": {"method": "r²SCAN+rVV10", "program": "dft", "energy_above_hull_meV_per_atom": 59, "magnetic_order": "none"}, "notes_on_the_results": {"notes": ["Without the coupling, neither edge is a threefold level that lies clear of the other bands, so no split-off energy is given.", "Spins at the valence edge: the band's two branches lie 3.6 meV apart. The edge lies 0.031 Å⁻¹ from the zone-boundary point k = (0, 1, 0.5), where time reversal makes them meet, and under 1 meV higher than the band there. Near that point they part by 2αk, with a linear coefficient α of 0.42 eV Å roughly along [1 0 0] and next to nothing across it. The edge's offset is partly in a direction with less splitting, and parts the levels only as 0.004 Å⁻¹ would at the largest α. The spins keep mostly to one axis, along [0 1 0]. Their component along it makes up 99% of their squared length, with each direction of k weighted by its splitting squared. Rashba's pattern makes up 59% of the spins' squared length, with the same weights.", "Spins at the conduction edge: the band's two branches lie 160 meV apart, with their spins roughly along [3 0 −1]. The edge is a valley away from the k-points at which time reversal makes them meet, so it has no linear coefficient. Of such points the band comes nearest to the edge at the zone-boundary point k = (0, 0, 0.5), 72 meV higher, near which its branches part by 2αk, with α of 0.62 eV Å roughly along [1 0 0], 0.15 along [0 1 0], and next to nothing at right angles to both.", "The remaining notes are on the crystal's structure and ground state.", "The crystal's relaxation began in space group P1 with 8 atoms in the primitive cell, and ended within 0.03 Å of the higher symmetry of space group Cm.", "At its size, the gap in r²SCAN+rVV10 is typically 20 to 40% too narrow, by our tests, and can be under half the real one."]}, "run_times": {"this_property": ["r²SCAN single point (8 atoms, 48 k-points): 17 s on 4 vCPUs (Intel Xeon).", "r²SCAN single point (8 atoms, 180 k-points): 6 s on 16 vCPUs (AMD EPYC).", "r²SCAN single point with band energies (8 atoms, 48 k-points, bands at 156 k-points): 16 s on 16 vCPUs (Intel Xeon).", "r²SCAN single point with band energies, 2 runs (8 atoms, 48 k-points): 19 s (bands at 15 k-points) and 39 s (bands at 75 k-points) on 4 vCPUs (Intel Xeon).", "r²SCAN+SOC single point with band energies (8 atoms, 48 k-points, with a search for the band edges over many further k-points): 47 s on 16 vCPUs (Intel Xeon).", "Together these used 23 vCPU-minutes."]}}